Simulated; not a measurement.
{"formula": "MgV2Pd9", "space_group": "P4/mmm", "property": "magnetic moments under pressure", "method": {"name": "r²SCAN, from cells of slightly less and more volume with the shape and atoms relaxed, at 0 K", "program": "dft", "known_error": "In our tests of r²SCAN on three strongly magnetic metals, the net moment's fall with pressure was within 12% of the measured one in two of them, but three times too small in YFe₂, and in 29 crystals whose d ln m/d ln V was 1 or more, another meta-GGA found no magnetic order in half, and typically differed by a factor of two in the rest."}, "notes": ["The remaining notes are on the crystal's structure and ground state.", "r²SCAN can give a metal moments that are too large, or that the real one lacks, and can choose the wrong order."], "structure": {"cell": {"a": 3.876, "c": 11.778}, "sites": [["Mg", "1a", 0, 0, 0], ["V", "2g", 0, 0, 0.3294], ["Pd", "1c", 0.5, 0.5, 0], ["Pd", "2e", 0, 0.5, 0.5], ["Pd", "2h", 0.5, 0.5, 0.337], ["Pd", "4i", 0, 0.5, 0.1739]], "relaxed_in": "r²SCAN", "starting_structure": "a calculated one from the Alexandria database"}, "values": {"log_moment_slope_with_log_volume": 1.76, "hydrostatic_bulk_modulus_GPa": 167}, "ground_state": {"method": "r²SCAN", "program": "dft", "energy_above_hull_meV_per_atom": 2, "magnetic_order": "antiferromagnetic"}, "notes_on_the_results": {"notes": ["With 2% less and more volume (steps of 0.02 in ln V), and the shape and atoms relaxed, in the same magnetic order, the pressure changes by +3.52 and −3.17 GPa, which is a bulk modulus of 167 GPa. Each 1% of volume changes a by 0.32% and c by 0.37%.", "The integral of the spin density's size, which is 0.35 μB per atom, changes by −3.69% when squeezed and by +3.36% when stretched, so d ln m/d ln V is 1.76."]}, "run_times": {"this_property": ["r²SCAN relaxation in a fixed cell, 7 runs (24 atoms, 243 k-points, spin-polarised): from 50 s (1 step) to 3.5 min (4 steps) on 16 vCPUs (Intel Xeon), summing to 11 min."]}}